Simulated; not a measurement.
{"title": "HCl replacing OH on (*C)₃Si(OH), on 4H-SiC(0001), with one OH on each top Si atom", "sort": "exchange of an end group", "process": "chemical etching, by neutral molecules or atoms in a vacuum, with no ions, light or solvent", "equation": "(*C)₃Si(OH) + HCl(g) → (*C)₃SiCl + H₂O(g)", "notation": "A star marks an atom that is bound to the rest of the solid, a dot a dangling bond, and (g) one molecule or atom in the gas.", "surface": "4H-SiC(0001), with one OH on each top Si atom.", "molecules": ["HCl, hydrogen chloride"], "series": [{"series": "A molecule breaks one of a surface atom's bonds (the proton's relay: none; the surface: 4H-SiC(0001), with one OH on each top Si atom; the site: 1; the bond: to OH; the atom's end groups: (OH); the atom's bonds to the solid: 3)", "what_changes": "the etchant", "here": "HCl"}, {"series": "A molecule breaks one of a surface atom's bonds (the etchant: HCl; the proton's relay: none; the atom's end groups: (OH); the atom's bonds to the solid: 3; the kind of bond: an end group's)", "what_changes": "the surface and its site", "here": "4H-SiC(0001), with one OH on each top Si atom; site 1; (*C)₃Si(OH); bond to OH"}], "method": {"slab": "The slab was cut from the bulk crystal, with 4 bilayers and an H-capped back. The lowest bilayer and its H are held. The best arrangements from annealing with the learned potential PET-MAD-S were at most 0.01 eV lower in DFT. For this record DFT relaxed all but the 36 held atoms of the slab's 132 (Si₄₈C₄₈H₂₄O₁₂), in a periodic cell of 10.65 by 10.65 Å at 120° (0.98 nm²) that is 27.5 Å high. The cell's sides and the held atoms' places were set beforehand, with our DFT code, another plane-wave PAW code.", "dft": "Plane-wave PAW DFT in VASP 6.6.1, with a cutoff of 500 eV, the Γ point alone, Gaussian smearing of 0.01 eV and a dipole correction. Each gas is one molecule in a box, at the same cutoff. The PAW datasets are VASP's C_GW_new, Cl_h, H_GW, O_GW_new and Si, whose projectors are applied in real space on slabs. Structures were converged on r²SCAN+rVV10's own forces, to 0.03 eV/Å unless a doubt says otherwise, by our optimiser, in which a learned potential only chooses the next point. Each energy is then a single point from a fresh start, with its total moment held at a whole number. Where a closed shell on a slab had orbitals that polarise easily, or a narrow gap, a start with opposed moments was tried too, and a triplet if that won, if the gap was narrow or, in r²SCAN+rVV10, if one atom had filled and empty levels close together. A molecule with a small gap was tried at other total moments. Other methods began from r²SCAN+rVV10's moments, and on a slab kept an open shell's total. The lowest state is given, and that search can miss a lower one. The values in HSE06-D3(BJ), rev-vdW-DF2 and RPBE are such single points on r²SCAN+rVV10's structures, and not those methods' own minima or saddles. RPBE has no dispersion term, so can put a state that dispersion binds, as it does a large adsorbed molecule, far too high. Short launches in RPBE start each run, seed its spins, and print the charges of r²SCAN+rVV10's orbitals, which they then hold still. Their energies and forces, of which VASP can warn, aren't used. HSE06's exact exchange is on VASP's coarser grid (PRECFOCK = Fast), which by an estimate puts about 1% of such cases off by 0.02 to 0.05 eV, or over 10% of a small value.", "search": "Paths were searched with the potential PET-MAD (PET-MAD-S 1.6, learned from r²SCAN without spin), with D3(BJ) added. From 1 choice of reacting atoms it relaxed 179 poses with the bonds half made, tried to climb from 26 of them to saddles, and drove the bonds from 16 other starts, and found 40 paths, repeats included. 6 of the lowest paths were then tried in DFT. The record gives one that runs downhill from the gas if there is one, and otherwise the lowest, preferring those without side reactions. Each saddle has a negative curvature in DFT, and was followed down on both sides. A lower path, or another reaction altogether, may exist. Any barrier between the gas and the path's start wasn't searched for in DFT. Beside those counts, a second search from 40 new starts, with another learned potential, offered DFT two further paths. The lowest product was also sought by a second search, from new starts.", "clusters": "A value “on a cluster” is the slab's in HSE06-D3(BJ), plus the named method's less HSE06-D3(BJ)'s on C10H27ClOSi7, which is cut from each structure around the reacting atoms, with H on its 25 cut bonds. A gas is its own cluster. Those runs are PySCF's, all-electron and scalar-relativistic (X2C), with density fitting and no counterpoise correction. The functionals are in x2c-TZVPPall with added diffuse functions, and the VV10 and rVV10 terms are evaluated on densities that were converged without them. Whatever the cluster leaves out, such as most of a molecule's binding by dispersion, stays the hybrid's. As a test of the cut, the change from r²SCAN+rVV10 to HSE06-D3(BJ) in the barrier differs by 0.05 eV between cluster and slab, or 2% of that value. In six steps of deposition, ωB97M-V's values on a cluster lay a mean 0.07 eV (6%) from its values on the whole slab in our DFT code, mostly binding more, and 0.19 eV (25%) for one adsorption.", "zero_point_terms": "They are harmonic, from the vibrations of 8 atoms at and around the reacting bonds, with all the others held. DFT's are from central differences of 0.03 Å, which soften the turning of an X–H, so that a free H₂'s or HF's reads up to about 200i cm⁻¹. "}, "known_errors": ["Where 17 saddles from the same search were set against experiments, mostly for small molecules on silicon and metals, r²SCAN+rVV10's energy from the gas was off by 0.38 eV on average (70% of their mean size), and too low in 16. Against seven measured activation energies of eliminations from silanes, halodisilanes and germanes in the gas, r²SCAN+rVV10 with zero-point terms was off by 0.18 eV on average (8%), and missed our mark on the changes between like reactions (0.28 eV off, or about 100% of their mean size). On those molecules ωB97M-V (7%) and CCSD(T) (5%) met our marks. The highest step of one atom's removal didn't predict the measured activation energies of eight whole etches of Si and SiO₂, and missed our mark. Three of those, all by halogens or their atoms, had a stage for which no path to a stable product was found, and the other five were off by 0.8 eV on average (about 80%). These checks, and any counts of repeated searches, are from calculations in our DFT code, another code. The quickest 26 of 28 steps that were searched afresh in both codes had the same sort of outcome, though in one a search found only a part of the path. Their r²SCAN+rVV10 barriers and other energies differed by a mean 0.018 eV (under 2%), and by at most 0.05 eV but for two reaction energies (0.13 and 0.28 eV), whose searches probably found different products. The other 2 weren't compared.", "In a random 44 steps with a whole barrier, a harder search from another seed moved that by a mean 0.04 eV (3%), and lowered no highest saddle by over 0.05 eV, but in two it found only a barrier 0.3 or 0.5 eV (5 or 48%) higher. Of eight with a partial or stray path, it lowered one by 1.05 eV (75% of those barriers' mean). Of 11 with no barrier, it gave a saddle in one. ", "Energies are electronic ones, extrapolated to no smearing, with no zero-point, thermal or entropy terms and no spin–orbit coupling. They hold for this slab and coverage, and the slab's size wasn't varied for this case."], "doubts": ["The full, ordered layer is an idealised ending. It ends on a hexagonally stacked bilayer, which is one of this polytype's two sorts of terrace.", "Some of these results are doubtful; see the notes after them."], "reacting_bonds": {"mechanism_searched": "The reacting Si atom gains Cl, and the O atom from which it parts gains H.", "site_and_mechanism": "directly", "bonds_to_form": ["Si85–Cl133", "O109–H134"], "bonds_to_break": ["Cl133–H134", "Si85–O109"]}, "outcome": "One saddle was found on the path.", "values": [{"quantity": "barrier", "definition": "The energy of the saddle less that of the path's start.", "eV": {"r²SCAN+rVV10": 2.65, "HSE06-D3(BJ)": 2.67, "rev-vdW-DF2": 2.49, "RPBE": 2.36, "ωB97M-V on a cluster": 2.74}, "agreement": "The slab's 3 methods with dispersion span 0.18 eV, or 7% of r²SCAN+rVV10's value.", "zero_point_term_to_add_eV": {"r²SCAN+rVV10": 0.04}}, {"quantity": "saddle's energy from the gas", "definition": "The energy of the saddle less that of the reactants apart. It's negative where the saddle lies below the gas's level.", "eV": {"r²SCAN+rVV10": 2.31, "HSE06-D3(BJ)": 2.34, "rev-vdW-DF2": 2.19, "RPBE": 2.37, "ωB97M-V on a cluster": 2.47}, "agreement": "The slab's 3 methods with dispersion agree on the sign, and span 0.15 eV, or 6% of r²SCAN+rVV10's value. RPBE, without dispersion, has the same sign as r²SCAN+rVV10.", "zero_point_term_to_add_eV": {"r²SCAN+rVV10": 0.1}}, {"quantity": "reverse barrier", "definition": "The energy of the saddle less that of the path's end.", "eV": {"r²SCAN+rVV10": 2.39, "HSE06-D3(BJ)": 2.49, "rev-vdW-DF2": 2.27, "RPBE": 1.96, "ωB97M-V on a cluster": 2.53}, "agreement": "The slab's 3 methods with dispersion span 0.22 eV, or 9% of r²SCAN+rVV10's value.", "zero_point_term_to_add_eV": {"r²SCAN+rVV10": -0.03}}, {"quantity": "adsorption energy", "definition": "The energy of the path's start less that of the reactants apart. It's negative where the gas binds, before it reacts. Only places near the reacting sites were searched.", "eV": {"r²SCAN+rVV10": -0.34, "HSE06-D3(BJ)": -0.33, "rev-vdW-DF2": -0.3, "RPBE": 0.01, "ωB97M-V on a cluster": -0.27}, "agreement": "The slab's 3 methods with dispersion agree on the sign, and span 0.04 eV, or 12% of r²SCAN+rVV10's value.", "zero_point_term_to_add_eV": {"r²SCAN+rVV10": 0.06}}, {"quantity": "reaction energy", "definition": "The energy of the products apart less that of the reactants apart. It's negative where the step releases energy. The surface after was relaxed from this path's end, and may not be in its lowest form.", "eV": {"r²SCAN+rVV10": 0.41, "HSE06-D3(BJ)": 0.3, "rev-vdW-DF2": 0.37, "RPBE": 0.51, "ωB97M-V on a cluster": 0.38}, "agreement": "The slab's 3 methods with dispersion agree on the sign, and span 0.11 eV, or 27% of r²SCAN+rVV10's value. RPBE, without dispersion, has the same sign as r²SCAN+rVV10.", "zero_point_term_to_add_eV": {"r²SCAN+rVV10": 0.03}}, {"quantity": "reaction energy before anything leaves", "definition": "The energy of the path's end less that of the reactants apart.", "eV": {"r²SCAN+rVV10": -0.08, "HSE06-D3(BJ)": -0.15, "rev-vdW-DF2": -0.09, "RPBE": 0.41, "ωB97M-V on a cluster": -0.06}, "agreement": "The slab's 3 methods with dispersion agree on the sign, and span 0.07 eV. RPBE, without dispersion, has the opposite sign to r²SCAN+rVV10.", "zero_point_term_to_add_eV": {"r²SCAN+rVV10": 0.13}}, {"quantity": "desorption energy of what leaves", "definition": "The energy of the products apart less that of the path's end. It includes the surface's relaxation afterwards, and no barrier to it was searched for.", "eV": {"r²SCAN+rVV10": 0.5, "HSE06-D3(BJ)": 0.44, "rev-vdW-DF2": 0.46, "RPBE": 0.09, "ωB97M-V on a cluster": 0.44}, "agreement": "The slab's 3 methods with dispersion agree on the sign, and span 0.06 eV, or 12% of r²SCAN+rVV10's value. RPBE, without dispersion, has the same sign as r²SCAN+rVV10.", "zero_point_term_to_add_eV": {"r²SCAN+rVV10": -0.1}}], "rate_constants": {"about": "log₁₀ of rates in s⁻¹ over one saddle at one site, by harmonic transition-state theory. Each takes its method's energies, and r²SCAN+rVV10's quantum vibrations of the atoms that the zero-point terms cover, with those under 50 cm⁻¹ raised to that. The spread is that of the methods with dispersion. It isn't the whole error, since tunnelling, other paths, anharmonic motion and the other atoms' entropy are left out. None is given where a barrier is too low for the theory, or from a molecule that the method binds by under 3kT. They haven't been checked against measurements, and aren't rates of growth or etching.", "tables": [{"of": "From the gas over the saddle. It's for a free site and an ideal gas at 1 Torr, and holds while adsorbed molecules mostly desorb again. None is given where they would mostly fill the site.", "rates": [{"celsius": 25, "log10_per_second": {"r²SCAN+rVV10": -38.1, "HSE06-D3(BJ)": -38.6, "rev-vdW-DF2": -36.0, "RPBE": -39.2, "ωB97M-V on a cluster": -40.8}, "spread_in_decades": 4.8}, {"celsius": 250, "log10_per_second": {"r²SCAN+rVV10": -20.5, "HSE06-D3(BJ)": -20.8, "rev-vdW-DF2": -19.4, "RPBE": -21.2, "ωB97M-V on a cluster": -22.1}, "spread_in_decades": 2.7}, {"celsius": 600, "log10_per_second": {"r²SCAN+rVV10": -11.1, "HSE06-D3(BJ)": -11.3, "rev-vdW-DF2": -10.4, "RPBE": -11.5, "ωB97M-V on a cluster": -12.0}, "spread_in_decades": 1.6}]}, {"of": "From the path's start over the saddle. The molecule can desorb instead, so this doesn't rank gases by how readily they react.", "rates": [{"celsius": 25, "log10_per_second": {"r²SCAN+rVV10": -33.5, "HSE06-D3(BJ)": -33.8, "rev-vdW-DF2": -30.7, "RPBE": null, "ωB97M-V on a cluster": -35.1}, "spread_in_decades": 4.4}, {"celsius": 250, "log10_per_second": {"r²SCAN+rVV10": -13.8, "HSE06-D3(BJ)": -14.0, "rev-vdW-DF2": -12.2, "RPBE": null, "ωB97M-V on a cluster": -14.7}, "spread_in_decades": 2.5}, {"celsius": 600, "log10_per_second": {"r²SCAN+rVV10": -3.3, "HSE06-D3(BJ)": -3.4, "rev-vdW-DF2": -2.3, "RPBE": null, "ωB97M-V on a cluster": null}}]}, {"of": "Backwards from the path's end over the saddle. The molecule can desorb instead, so this doesn't rank gases by how readily they react.", "rates": [{"celsius": 25, "log10_per_second": {"r²SCAN+rVV10": -27.4, "HSE06-D3(BJ)": -29.0, "rev-vdW-DF2": -25.4, "RPBE": null, "ωB97M-V on a cluster": -29.7}, "spread_in_decades": 4.3}, {"celsius": 250, "log10_per_second": {"r²SCAN+rVV10": -10.2, "HSE06-D3(BJ)": -11.1, "rev-vdW-DF2": -9.0, "RPBE": null, "ωB97M-V on a cluster": -11.5}, "spread_in_decades": 2.5}, {"celsius": 600, "log10_per_second": {"r²SCAN+rVV10": -1.0, "HSE06-D3(BJ)": -1.6, "rev-vdW-DF2": -0.3, "RPBE": null, "ωB97M-V on a cluster": -1.8}, "spread_in_decades": 1.5}]}]}, "notes": ["A separate search over sites and conformers found no product of this equation alone that lies more than 0.05 eV below this path's.", "The first search's path had its top at +2.31 eV from the reactants apart in r²SCAN+rVV10, and a saddle at which none of the step's bonds was clearly changing. So the search was repeated from another seed. That gave a path whose saddles and end reach +2.31 eV, and whose reaction energy, with any further reactions, is +0.41 eV. It was less sound or not clearly better, so this record gives the first. The first's reaction energy is +0.41 eV."], "states": {"about": "All of these are r²SCAN+rVV10's, unless a key names another method. An atom's number is its place in the cell, and a bonded neighbour is any atom within about 1.3 times the sum of the covalent radii, which at a saddle can be a mere contact. Energies count from the surface before the step, with any arriving gas far away. An imaginary wavenumber is from DFT's curvature along a direction that the optimiser's model gave, so its size is roughly a lower limit. Stiff vibrations are the harmonic ones above 1300 cm⁻¹, of the atoms around the reacting bonds alone. A slab's gap and edges are those of the whole thin slab at its k-points, surface states and underside included, so they aren't the material's own. Where a molecule has no bound empty level, its LUMO is a state of its box. The dipole is the whole cell's, and is positive where its positive end is on top. Bader's charges are from VASP's smooth valence density, in basins that critic2 found, and in tests lay up to 0.23 e from those of our DFT code (about 6% of Si's, and 10% of H's). ", "in_order": [{"state": "the surface before the step", "is": "a minimum", "lengths_Å": {"Si85–O109": 1.65}, "stiff_vibrations_per_cm": [3648], "bonded_neighbours_Å": {"Si85": "O109 1.65, C73 1.87, C83 1.88, C82 1.88", "O109": "H110 0.97, Si85 1.65"}, "bader_charges_e": {"Si85": 2.89, "O109": -1.47}, "gap_eV": {"r²SCAN+rVV10": 2.78, "HSE06-D3(BJ)": 3.38}, "band_edges_from_the_vacuum_eV": {"r²SCAN+rVV10": {"highest_filled": -5.79, "lowest_empty": -3.01}, "HSE06-D3(BJ)": {"highest_filled": -6.29, "lowest_empty": -2.91}}, "dipole_e_Å": -0.86}, {"state": "the arriving gas", "is": "a molecule of HCl", "lengths_Å": {"Cl133–H134": 1.28}, "stiff_vibrations_per_cm": [2979], "bonded_neighbours_Å": {"Cl133": "H134 1.28", "H134": "Cl133 1.28"}, "bader_charges_e": {"Cl133": -0.3, "H134": 0.3}, "homo_lumo_gap_eV": {"r²SCAN+rVV10": 7.79, "HSE06-D3(BJ)": 8.3}}, {"state": "the path's start", "is": "a minimum", "energy_eV": -0.34, "lengths_Å": {"Si85–Cl133": 4.54, "O109–H134": 1.74, "Cl133–H134": 1.31, "Si85–O109": 1.67}, "stiff_vibrations_per_cm": [2492, 3501], "bonded_neighbours_Å": {"Si85": "O109 1.67, C73 1.87, C83 1.88, C82 1.88", "O109": "H110 0.98, Si85 1.67", "Cl133": "H134 1.31", "H134": "Cl133 1.31"}, "bader_charges_e": {"Si85": 2.89, "O109": -1.48, "Cl133": -0.43, "H134": 0.4, "sum over the atoms from the gas": -0.03}, "gap_eV": {"r²SCAN+rVV10": 2.78, "HSE06-D3(BJ)": 3.38}, "dipole_e_Å": -1.14}, {"state": "the saddle", "is": "a saddle", "energy_eV": 2.31, "lengths_Å": {"Si85–Cl133": 4.6, "O109–H134": 0.99, "Cl133–H134": 2.0, "Si85–O109": 3.77}, "angles_deg": {"H134–Cl133–Si85": 57, "O109–Si85–Cl133": 40, "Cl133–H134–O109": 159, "Si85–O109–H134": 89}, "stiff_vibrations_per_cm": [1521, 3299, 3764], "bonded_neighbours_Å": {"Si85": "C82 1.81, C73 1.81, C83 1.81", "O109": "H110 0.96, H134 0.99", "Cl133": "none", "H134": "O109 0.99"}, "bader_charges_e": {"Si85": 2.65, "O109": -1.33, "Cl133": -0.72, "H134": 0.66}, "gap_eV": {"r²SCAN+rVV10": 2.31, "HSE06-D3(BJ)": 3.0}, "dipole_e_Å": -1.79}, {"state": "the path's end", "is": "a minimum", "energy_eV": -0.08, "lengths_Å": {"Si85–Cl133": 2.09, "O109–H134": 0.96, "Cl133–H134": 3.09, "Si85–O109": 4.74}, "stiff_vibrations_per_cm": [1624, 3442, 3814], "bonded_neighbours_Å": {"Si85": "C82 1.87, C73 1.87, C83 1.87, Cl133 2.09", "O109": "H134 0.96, H110 0.98", "Cl133": "Si85 2.09", "H134": "O109 0.96"}, "bader_charges_e": {"Si85": 2.78, "O109": -1.27, "Cl133": -0.75, "H134": 0.63}, "gap_eV": {"r²SCAN+rVV10": 2.77, "HSE06-D3(BJ)": 3.37}, "dipole_e_Å": -0.89}, {"state": "the surface after the step", "is": "a minimum", "lengths_Å": {"Si85–Cl133": 2.09}, "bonded_neighbours_Å": {"Si85": "C73 1.87, C83 1.87, C82 1.87, Cl133 2.09", "Cl133": "Si85 2.09"}, "bader_charges_e": {"Si85": 2.78, "Cl133": -0.74}, "gap_eV": {"r²SCAN+rVV10": 2.77, "HSE06-D3(BJ)": 3.37}, "band_edges_from_the_vacuum_eV": {"r²SCAN+rVV10": {"highest_filled": -5.95, "lowest_empty": -3.18}, "HSE06-D3(BJ)": {"highest_filled": -6.46, "lowest_empty": -3.09}}, "dipole_e_Å": -0.95}, {"state": "the leaving gas", "is": "a molecule of H₂O", "lengths_Å": {"O109–H134": 0.96}, "stiff_vibrations_per_cm": [1629, 3778, 3882], "bonded_neighbours_Å": {"O109": "H134 0.96, H110 0.96", "H134": "O109 0.96"}, "bader_charges_e": {"O109": -1.24, "H134": 0.62}, "homo_lumo_gap_eV": {"r²SCAN+rVV10": 7.2, "HSE06-D3(BJ)": 7.96}}]}, "structures": {"about": "Positions in Å of the reacting groups and the atoms that hold them, with the vacuum along +z. The minima and saddles are r²SCAN+rVV10's. The slab is periodic in its plane, so two bonded atoms may be printed a cell apart.", "the path's start": "C73 -0.88 4.59 14.67; C82 -3.54 3.09 14.65; C83 -3.54 6.17 14.65; Si85 -2.66 4.63 15.25; O109 -2.65 4.74 16.92; H110 -3.46 5.18 17.24; Cl133 -1.79 3.51 19.56; H134 -2.15 3.96 18.39", "the saddle": "C73 -0.87 4.61 14.70; C82 -3.57 3.06 14.70; C83 -3.56 6.17 14.66; Si85 -2.67 4.62 14.93; O109 -3.24 3.33 18.43; H110 -4.06 3.77 18.19; Cl133 -0.75 4.76 19.11; H134 -2.56 3.97 18.76", "the path's end": "C73 -0.88 4.60 14.67; C82 -3.55 3.07 14.71; C83 -3.55 6.16 14.69; Si85 -2.66 4.62 15.26; O109 -3.98 1.93 18.93; H110 -4.57 2.42 18.32; Cl133 -2.61 4.64 17.35; H134 -3.55 2.60 19.47"}, "notes_on_the_results": {"doubts": ["At the saddle none of the step's own bonds is clearly forming or breaking: each is either well beyond a bond's length or little changed by the unstable mode, in which O109 moves most. So it's either a very loose saddle or that of another motion on the way, such as a group's turning. Values that rest on it are this path's, and a better path may lie lower."]}, "run_times": ["search for the step's paths with the learned potential PET-MAD and D3(BJ), 2 runs (134 atoms): 3,488 to 6,996 s each on 16 vCPUs (AMD EPYC).", "starts for a second search with the learned potential PET-MAD and D3(BJ), 2 runs (134 atoms): 456 to 516 s each on 8 vCPUs (AMD EPYC).", "searches for saddles and their ends with a learned potential, and not DFT, 2 runs (134 atoms): 89 to 120 s each on one shared H100.", "single points on a second search's paths with the learned potential PET-MAD and D3(BJ), 2 runs (134 atoms): 122 to 149 s each on 4 vCPUs (AMD EPYC).", "search for the lowest product with the learned potential PET-MAD and D3(BJ) (134 atoms): 554 s on 16 vCPUs (AMD EPYC).", "first guesses at the step's saddles with the learned potential PET-MAD and D3(BJ) (134 atoms): 670 s on 16 vCPUs (AMD EPYC).", "relaxations with a learned potential, and not DFT (131 atoms): 19 s on one shared H100.", "checks of the proposed structures with the learned potential PET-MAD and D3(BJ) (134 atoms): 23 s on 8 vCPUs (AMD EPYC).", "single points of a molecule or a capped cluster in HSE06-D3(BJ), ωB97M-V, r²SCAN+rVV10, in a triple-zeta basis, in PySCF, 5 runs (43 to 46 atoms): 417 to 580 s each on 32 vCPUs (AMD EPYC, Intel Xeon).", "single points of a molecule or a capped cluster in HSE06-D3(BJ), ωB97M-V, r²SCAN+rVV10, in a triple-zeta basis, in PySCF, 2 runs (2 to 3 atoms): 6 to 9 s each on 8 vCPUs (AMD EPYC)."]}